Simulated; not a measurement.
{"material": "amorphous SiO₂/largely crystalline HfO₂ with an oxide layer of 50% Li and 50% P", "family": "dipole layers between amorphous silica and largely crystalline hafnia", "design": {"dopant": "Li", "codopant": "P", "share": 50}, "added_cations_1e14_per_cm2": {"Li": 3.63, "P": 3.63}, "method": "Learned potentials made this structure. NEP89 quenched the two films, and PET-MAD relaxed them, and then, with every mass set to 25 u, melted the middle of the stack at 5000 K, held it at 3200 K for 4.5 ps, cooled it to 1400 K in 9 ps and then to 100 K, and relaxed it. r²SCAN at 500 eV (PAW, Γ point, dipole correction) then relaxed it for up to 12 steps, towards 0.12 eV/Å. Atoms tagged 0 stayed where the potentials put them, and those tagged 2 moved as one body. The undoped stacks' and crystalline oxides' values were calculated beforehand in the DFT code, with the same PAW files. A threshold shift is the vacuum step of a blank, which is the same stack with a layer of HfO₂, less this stack's. In trials with P alone, no chain of bonds joined the silica to the hafnia in 3 of 16 cells. The shift of such a cell is that of two separate faces with the oxide between them, and not of a bonded gate stack.", "check_against_measurements": "This method missed its check: for six elements, differences between mean shifts were 0.32 V off, where 0.25 was allowed and predicting no change gives 0.44. That supports a large change's direction, and not its size. The other quantities are unchecked. No measured shift was compared for Li. No measured shift was compared for P.", "limits": "There is no silicon channel, gate metal or fixed charge, and the layer was put at the interface by hand. The potentials have no explicit long-range electrostatics. PET-MAD's energies favour large dipoles more than r²SCAN's do, so it probably exaggerates differences between layers. The slab's free faces can set its gap. The melt's height is fixed by an assumed volume for each oxide, which the added thickness mostly repeats.", "note": "This is one small glass. Its step scatters from glass to glass by 0.6 to 1.2 V, depending on the layer, so only the mean of many is a prediction. A state's shares are as the DFT code divides it among the atoms, and another division would give other shares.", "zero_of_the_shifts": "The blank only adds HfO₂ to HfO₂, which should shift nothing, yet its vacuum step lies 0.26 ± 0.05 V from that of the stack with no layer, for an unknown cause. So the zero of these shifts is unsure by about that much, and those from the blank were mostly more negative than the measured ones.", "threshold_shift_of_all_cells_V": {"mean": -0.717, "standard_error": 0.1, "cells": 127, "mean_from_the_stack_with_no_layer": -0.445}, "r2SCAN": {"vacuum_step_hafnia_less_silica_eV": -0.41, "slab_gap_eV": 4.411, "highest_filled_state_shares": {"Si": 0.0, "O": 0.95, "Hf": 0.05, "Li": 0.0, "P": 0.0}, "lowest_empty_state_shares": {"Si": 0.0, "O": 0.43, "Hf": 0.56, "Li": 0.01, "P": 0.01}, "threshold_shift_V": -1.507, "largest_force_left_eV_per_angstrom": 0.063, "dopants": {"Li": {"effective_coordination_number": 3.01, "oxygen_bond_angstrom": 2.002, "share_of_its_oxygens_on_Si": 0.4, "share_of_its_oxygens_on_Hf": 0.6}, "P": {"effective_coordination_number": 3.94, "oxygen_bond_angstrom": 1.534, "share_of_its_oxygens_on_Si": 0.2, "share_of_its_oxygens_on_Hf": 0.73}}, "Si_O_Si_bridges": 44, "oxygens_on_one_Si": 9, "O_O_bonds": 0}, "structure_from_the_learned_potentials": {"cell_angstrom": [10.5, 10.5, 29.0], "elements": "Si Si O O Si O Si O O O O O Si O O O Si O O O O Si O O Si O O O O O Si O O O O O O Si O O Si O O O Si O O O O O O Si O Si O O O Si O Si Si O Si Si Si Si Si O Si O Si O O O O Hf O Hf O O Hf O O Hf Hf Hf O Hf Hf O Hf O O O O O O O O Hf Hf O O O Hf Hf O Hf O O O O O Hf O O Hf Hf O O O Hf O O O O O Hf O O O Hf Hf O O O O Hf Hf Hf O O O O O O Li O O P O Li Li P P O Li P O O O O O O", "tags": "11101100101010010100111100111001100011101110011100100000011110100000011022212222111112112111122221212221221222112112221111211121112221221121212111111111111111111111", "positions_angstrom": [[0.161, 7.497, 13.968], [10.06, 4.536, 14.332], [9.732, 7.61, 9.985], [8.092, 8.083, 7.75], [0.105, 2.388, 9.01], [10.28, 3.343, 13.175], [3.524, 4.917, 7.775], [3.116, 3.634, 6.831], [1.113, 1.264, 12.217], [4.098, 6.416, 5.284], [4.418, 5.052, 11.721], [0.769, 2.7, 5.854], [2.46, 0.387, 12.037], [2.774, 8.664, 6.254], [2.64, 6.227, 7.416], [7.612, 1.58, 9.716], [5.498, 5.743, 5.916], [0.168, 3.133, 10.472], [1.29, 6.825, 5.328], [4.812, 10.078, 5.848], [4.793, 9.601, 10.377], [4.112, 5.791, 10.319], [1.514, 8.388, 13.986], [3.178, 1.068, 10.723], [6.309, 0.128, 6.042], [5.06, 5.32, 7.422], [4.841, 8.084, 12.391], [3.262, 7.167, 10.534], [3.364, 4.729, 9.367], [6.863, 2.955, 7.485], [2.055, 2.389, 6.811], [5.098, 1.69, 9.201], [2.388, 9.286, 11.445], [10.346, 6.828, 7.669], [1.585, 2.335, 8.369], [8.13, 5.674, 8.763], [9.815, 9.114, 17.998], [8.796, 0.714, 10.388], [6.054, 3.668, 13.264], [6.619, 6.899, 5.86], [10.444, 2.367, 11.92], [10.066, 0.889, 9.362], [7.559, 7.145, 10.758], [3.594, 10.123, 8.283], [2.75, 7.057, 6.023], [6.932, 4.556, 10.918], [5.51, 6.284, 9.671], [8.522, 9.68, 10.642], [6.418, 1.572, 5.282], [9.166, 7.465, 5.428], [9.098, 1.476, 11.782], [3.431, 10.082, 6.676], [10.021, 4.987, 5.917], [7.791, 7.989, 6.142], [2.642, 0.963, 6.312], [6.151, 4.342, 5.308], [6.517, 0.387, 7.627], [3.835, 8.566, 11.167], [9.859, 8.004, 12.522], [4.163, 0.423, 9.6], [5.948, 4.806, 12.188], [9.66, 3.036, 7.838], [7.05, 5.863, 9.955], [9.029, 7.041, 8.589], [10.364, 6.546, 6.058], [6.956, 3.012, 5.852], [6.589, 1.735, 8.512], [8.534, 3.008, 5.455], [9.867, 3.431, 6.263], [8.453, 4.695, 14.666], [8.705, 8.2, 11.313], [7.341, 9.453, 5.589], [5.888, 7.419, 23.711], [8.28, 9.168, 21.704], [3.08, 0.418, 23.659], [3.208, 2.0, 19.442], [5.559, 2.168, 21.9], [9.697, 0.414, 22.189], [5.887, 0.419, 23.712], [3.031, 9.169, 21.702], [8.599, 9.291, 19.612], [9.382, 3.94, 20.025], [10.184, 7.529, 15.525], [0.492, 0.246, 17.423], [6.624, 4.008, 15.073], [7.032, 9.168, 23.289], [3.537, 3.902, 19.915], [8.902, 2.065, 19.416], [4.446, 7.418, 22.185], [1.595, 7.564, 19.32], [2.741, 5.75, 19.346], [1.255, 0.566, 15.627], [6.79, 8.659, 19.083], [5.559, 5.668, 21.899], [3.03, 2.169, 21.702], [0.638, 0.415, 23.715], [3.03, 5.671, 21.702], [0.364, 3.95, 15.59], [8.328, 3.919, 23.663], [0.355, 7.317, 17.435], [1.784, 5.665, 23.29], [5.888, 3.919, 23.713], [0.308, 9.167, 21.902], [7.421, 2.16, 15.223], [7.033, 5.667, 23.29], [1.783, 2.166, 23.289], [4.356, 9.03, 18.189], [7.032, 2.167, 23.29], [0.638, 3.916, 23.717], [3.079, 3.918, 23.658], [4.036, 5.929, 17.934], [1.39, 5.481, 17.867], [8.28, 2.169, 21.705], [5.476, 7.094, 18.604], [1.757, 8.981, 17.057], [3.08, 7.418, 23.661], [9.696, 7.416, 22.19], [4.447, 3.919, 22.185], [4.36, 0.405, 20.072], [9.338, 6.008, 17.779], [7.401, 0.587, 19.495], [2.596, 9.648, 15.176], [0.308, 5.666, 21.903], [1.955, 0.406, 19.008], [3.932, 7.896, 15.435], [9.338, 7.448, 20.117], [0.307, 2.166, 21.905], [5.802, 10.419, 18.496], [4.865, 1.81, 18.105], [10.485, 2.069, 18.236], [0.64, 7.416, 23.714], [1.785, 9.165, 23.288], [9.696, 3.916, 22.19], [6.67, 5.639, 19.144], [8.329, 7.418, 23.664], [8.329, 0.417, 23.662], [7.406, 8.636, 12.539], [8.539, 5.701, 19.527], [4.447, 0.42, 22.187], [2.834, 9.095, 19.448], [5.558, 9.169, 21.899], [9.796, 0.375, 20.126], [8.28, 5.67, 21.704], [6.853, 0.302, 16.805], [3.965, 0.676, 16.079], [3.175, 0.166, 13.438], [0.93, 7.921, 10.922], [4.109, 7.369, 20.117], [5.391, 5.752, 15.224], [7.87, 1.413, 16.477], [7.882, 2.474, 17.626], [10.364, 4.211, 17.422], [2.058, 4.311, 16.497], [5.285, 7.245, 15.537], [4.12, 2.045, 16.707], [9.249, 0.818, 16.243], [0.241, 2.041, 15.095], [6.256, 7.779, 12.957], [2.808, 2.627, 17.313], [6.173, 8.058, 14.461], [4.896, 3.08, 15.918], [6.458, 6.254, 12.836], [6.125, 7.546, 16.751], [0.221, 5.877, 13.652]]}, "structure_after_r2SCAN": {"cell_angstrom": [10.5, 10.5, 29.0], "elements": "Si Si O O Si O Si O O O O O Si O O O Si O O O O Si O O Si O O O O O Si O O O O O O Si O O Si O O O Si O O O O O O Si O Si O O O Si O Si Si O Si Si Si Si Si O Si O Si O O O O Hf O Hf O O Hf O O Hf Hf Hf O Hf Hf O Hf O O O O O O O O Hf Hf O O O Hf Hf O Hf O O O O O Hf O O Hf Hf O O O Hf O O O O O Hf O O O Hf Hf O O O O Hf Hf Hf O O O O O O Li O O P O Li Li P P O Li P O O O O O O", "tags": "11101100101010010100111100111001100011101110011100100000011110100000011022212222111112112111122221212221221222112112221111211121112221221121212111111111111111111111", "positions_angstrom": [[0.0, 7.476, 14.015], [9.896, 4.505, 14.346], [9.687, 7.617, 9.995], [8.092, 8.083, 7.75], [0.1, 2.379, 9.015], [10.186, 3.35, 13.166], [3.524, 4.917, 7.775], [3.116, 3.634, 6.831], [1.095, 1.288, 12.203], [4.098, 6.416, 5.284], [4.382, 5.065, 11.716], [0.769, 2.7, 5.854], [2.427, 0.383, 12.064], [2.774, 8.664, 6.254], [2.64, 6.227, 7.416], [7.622, 1.588, 9.702], [5.498, 5.743, 5.916], [0.137, 3.132, 10.469], [1.29, 6.825, 5.328], [4.812, 10.078, 5.848], [4.771, 9.577, 10.383], [4.093, 5.792, 10.31], [1.351, 8.367, 14.023], [3.181, 1.046, 10.754], [6.309, 0.128, 6.042], [5.06, 5.32, 7.422], [4.777, 8.053, 12.404], [3.249, 7.171, 10.501], [3.354, 4.72, 9.36], [6.863, 2.955, 7.485], [2.055, 2.389, 6.811], [5.101, 1.672, 9.208], [2.356, 9.28, 11.462], [10.346, 6.828, 7.669], [1.585, 2.335, 8.369], [8.13, 5.674, 8.763], [9.579, 9.085, 18.061], [8.784, 0.701, 10.385], [5.94, 3.644, 13.27], [6.619, 6.899, 5.86], [10.41, 2.371, 11.925], [10.062, 0.876, 9.362], [7.509, 7.128, 10.77], [3.594, 10.123, 8.283], [2.75, 7.057, 6.023], [6.906, 4.552, 10.94], [5.497, 6.258, 9.652], [8.463, 9.678, 10.649], [6.418, 1.572, 5.282], [9.166, 7.465, 5.428], [9.087, 1.45, 11.78], [3.431, 10.082, 6.676], [10.021, 4.987, 5.917], [7.791, 7.989, 6.142], [2.642, 0.963, 6.312], [6.151, 4.342, 5.308], [6.517, 0.387, 7.627], [3.798, 8.555, 11.172], [9.757, 7.985, 12.536], [4.157, 0.41, 9.617], [5.901, 4.796, 12.201], [9.66, 3.036, 7.838], [7.037, 5.845, 9.957], [9.029, 7.041, 8.589], [10.364, 6.546, 6.058], [6.956, 3.012, 5.852], [6.589, 1.735, 8.512], [8.534, 3.008, 5.455], [9.867, 3.431, 6.263], [8.284, 4.633, 14.654], [8.628, 8.196, 11.322], [7.341, 9.453, 5.589], [5.589, 7.388, 23.772], [7.981, 9.137, 21.765], [2.782, 0.387, 23.72], [2.933, 1.969, 19.476], [5.26, 2.138, 21.961], [9.398, 0.384, 22.25], [5.588, 0.388, 23.772], [2.732, 9.138, 21.763], [8.338, 9.255, 19.672], [9.107, 3.905, 20.076], [9.971, 7.514, 15.548], [0.259, 0.197, 17.435], [6.447, 3.963, 15.095], [6.733, 9.137, 23.35], [3.225, 3.87, 19.956], [8.66, 2.031, 19.45], [4.147, 7.387, 22.246], [1.344, 7.556, 19.337], [2.486, 5.729, 19.374], [1.057, 0.548, 15.647], [6.52, 8.651, 19.133], [5.26, 5.637, 21.96], [2.731, 2.138, 21.763], [0.34, 0.384, 23.776], [2.731, 5.64, 21.763], [0.16, 3.908, 15.622], [8.03, 3.888, 23.724], [0.104, 7.296, 17.486], [1.485, 5.634, 23.35], [5.589, 3.888, 23.774], [0.01, 9.136, 21.962], [7.212, 2.103, 15.228], [6.734, 5.636, 23.351], [1.484, 2.135, 23.35], [4.092, 9.006, 18.237], [6.734, 2.136, 23.351], [0.339, 3.885, 23.778], [2.78, 3.887, 23.718], [3.79, 5.904, 17.973], [1.145, 5.458, 17.891], [7.981, 2.138, 21.766], [5.219, 7.08, 18.646], [1.513, 8.943, 17.038], [2.781, 7.388, 23.722], [9.397, 7.385, 22.251], [4.148, 3.888, 22.246], [4.09, 0.381, 20.118], [9.09, 5.984, 17.841], [7.148, 0.569, 19.512], [2.405, 9.634, 15.229], [0.009, 5.635, 21.964], [1.709, 0.36, 19.024], [3.787, 7.881, 15.41], [9.072, 7.419, 20.174], [0.008, 2.136, 21.965], [5.545, 10.401, 18.532], [4.635, 1.82, 18.175], [10.247, 2.016, 18.283], [0.341, 7.385, 23.775], [1.486, 9.134, 23.349], [9.397, 3.885, 22.251], [6.414, 5.637, 19.201], [8.03, 7.388, 23.725], [8.03, 0.386, 23.723], [7.314, 8.624, 12.551], [8.282, 5.672, 19.588], [4.148, 0.389, 22.247], [2.597, 9.072, 19.531], [5.259, 9.138, 21.96], [9.518, 0.341, 20.189], [7.981, 5.639, 21.765], [6.61, 0.276, 16.834], [3.769, 0.652, 16.162], [3.074, 0.135, 13.491], [0.833, 7.952, 11.074], [3.847, 7.336, 20.165], [5.256, 5.738, 15.229], [7.639, 1.368, 16.498], [7.662, 2.443, 17.632], [10.124, 4.204, 17.453], [1.84, 4.28, 16.528], [5.133, 7.227, 15.551], [3.916, 2.035, 16.765], [9.019, 0.765, 16.277], [0.003, 2.009, 15.155], [6.183, 7.756, 12.995], [2.589, 2.613, 17.335], [6.071, 8.03, 14.499], [4.707, 3.048, 15.959], [6.411, 6.234, 12.87], [5.916, 7.528, 16.8], [0.058, 5.858, 13.697]]}, "run_times": ["melt and quench of 2 cells with the learned potential PET-MAD, 64 runs (164 atoms): 2,331 to 5,961 s each on 4 vCPUs (AMD EPYC, Intel Xeon).", "r²SCAN relaxation, 128 runs (164 atoms): 110 to 1,378 s each on 16 vCPUs (AMD EPYC, Intel Xeon).", "HSE06 single point, 4 runs (164 atoms): 411 to 694 s each on 16 vCPUs (AMD EPYC, Intel Xeon)."]}